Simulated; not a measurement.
{"formula": "Y2S3", "space_group": "Pnma", "property": "elastic stiffness", "method": {"name": "r²SCAN, from the stresses under strains of about 1% with the atoms relaxed, at 0 K", "program": "dft", "known_error": "In our tests of r²SCAN on semiconductors and insulators without moments, the bulk modulus was typically 6% from the measured one (167 crystals), and the shear modulus 4%, mostly too high (57)."}, "notes": ["The constants are the independent ones, in Voigt's notation, with x along a and y in the plane of a and b.", "The first three moduli are a polycrystal's, as Hill's means of Reuss's and Voigt's bounds, and they give the sound speeds and the Debye temperature. The hydrostatic bulk modulus is a single crystal's, in the limit of zero pressure. The minimum conductivity is Cahill's estimate of what vibrations alone would carry in the same solid fully disordered, at high temperature, and isn't the crystal's.", "An elastically stable crystal can still have unstable vibrations.", "The remaining notes are on the crystal's structure and ground state.", "A real form can lie above another if it is made at high pressure or temperature. DFT can also misrank two forms, as r²SCAN puts rutile above anatase, and hcp Co above bcc."], "caution": "The crystal's structure or ground state is in some doubt; see the notes after the results.", "values": {"bulk_modulus_GPa": 83.2, "shear_modulus_GPa": 44.6, "young_modulus_GPa": 113, "poisson_ratio": 0.27, "elastically_stable": true, "elastic_constants_GPa": {"C11": 155, "C12": 48.7, "C13": 65.1, "C22": 165, "C23": 50.5, "C33": 109, "C44": 53.1, "C55": 45.5, "C66": 41.7}, "density_g_per_cm3": 4.2, "hydrostatic_bulk_modulus_GPa": 82.2, "bulk_modulus_bounds_GPa": [82.2, 84.2], "shear_modulus_bounds_GPa": [43.5, 45.7], "universal_anisotropy_index": 0.28, "bulk_over_shear_modulus": 1.87, "young_moduli_along_x_y_z_GPa": [114, 139, 76.1], "linear_compressibilities_along_x_y_z_per_TPa": [2.95, 3.42, 5.81], "longitudinal_sound_speed_km_per_s": 5.83, "transverse_sound_speed_km_per_s": 3.26, "mean_sound_speed_km_per_s": 3.63, "debye_temperature_K": 387, "minimum_lattice_thermal_conductivity_W_per_m_K": 0.88}, "measured": ["Measured on Y2S3 (P21/m): density 3.82 g/cm³.", "Measured on Y2S3 (δ, P21/m): density 3.87 g/cm³."], "structure": {"cell": {"a": 10.638, "b": 3.872, "c": 10.512}, "sites": [["Y", "4c", 0.0099, 0.25, 0.1869], ["Y", "4c", 0.1916, 0.25, 0.5046], ["S", "4c", 0.1188, 0.25, 0.9445], ["S", "4c", 0.273, 0.25, 0.1949], ["S", "4c", 0.4535, 0.25, 0.8729]], "relaxed_in": "r²SCAN", "starting_structure": "a calculated one from the Materials Project"}, "ground_state": {"method": "r²SCAN", "program": "dft", "energy_above_hull_meV_per_atom": 17, "magnetic_order": "none"}, "notes_on_the_results": {"notes": ["The remaining notes are on the crystal's structure and ground state.", "The crystal lies 17 meV per atom above another structure of this formula, one built by analogy with a form of Tm₂S₃, in space group Ia-3.", "Another structure of this formula, a measured one (COD 4030479) in space group P2_1/m, lies 7 meV per atom below the crystal.", "At its size, the gap in r²SCAN is typically 20 to 40% too narrow, by our tests, and can be under half the real one."]}, "run_times": {"this_property": ["r²SCAN relaxation in a fixed cell for the elastic constants, 7 runs (20 atoms, 126 k-points): from 16 s (3 steps) to 43 s (4 steps) on 16 vCPUs (AMD EPYC), summing to 3.5 min.", "r²SCAN single point for the elastic constants (20 atoms, 126 k-points): 9 s on 16 vCPUs (AMD EPYC).", "Together these used 58 vCPU-minutes."]}}